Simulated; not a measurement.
{"formula": "AgCrZrS4", "space_group": "Imma", "property": "phonon spectrum", "method": {"name": "harmonic phonons by finite displacements in r²SCAN", "program": "The DFT code for the forces and phonopy 4.13 for the dynamical matrices, with our own scripts for the force constants, their interpolation and the sums", "known_error": "In our tests of r²SCAN on magnetic insulators, mostly with a U, the highest optical frequency at Γ, without any longitudinal shift, was typically 1% from the measured one and at worst 35% (17 crystals), and the entropy, which lacks the spins' part, up to 22% too low (4). Those tests had phonopy's usual interpolation, and not this one, which hasn't been tested against measurement. It's least sure for the softest sound waves, which it can make too stiff or too soft, and so for the displacements, above all in layers, chains or molecules."}, "notes": ["The force constants are from frozen waves at 5 distinct wavevectors, on a superlattice that is at least 14 Å across.", "The LO–TO splitting is from Born charges and ε∞ found by perturbation theory with PBEsol+U, on the crystal as relaxed in PBEsol+U, with a U of 2.8 eV on Cr, so the longitudinal modes and the highest frequency are less sure than the rest.", "The sums over the modes are given whether or not the crystal survives to each temperature, and leave out anharmonicity, thermal expansion and the spins' part.", "An instability between the calculated wavevectors could be missed, as could a weak one to a uniform strain.", "The Debye temperature is that of a Debye spectrum with the same mean frequency, and can lie far from the usual one, which rests on the sound waves.", "Wavevectors q are in the reciprocal axes of the conventional cell.", "The remaining notes are on the crystal's structure and ground state.", "r²SCAN can choose the wrong magnetic order, or give one to a crystal that really has none."], "caution": "The crystal's structure or ground state is in some doubt; see the notes after the results.", "values": {"has_imaginary_modes": false, "highest_frequency_cm-1": 372, "optical_frequencies_at_gamma_cm-1": [49, 50, 66, 72, 77, 78, 79, 86, 97, 116, 137, 160, 176, 185, 210, 213, 226, 232, 235, 239, 242, 247, 252, 256, 260, 267, 268, 269, 270, 284, 286, 312, 324, 330, 342, 345, 350, 367, 372], "frequencies_at_zone_boundary_cm-1": {"q = (0, 0, 1)": [19, 47, 49, 58, 70, 72, 73, 75, 100, 105, 107, 118, 152, 158, 163, 170, 186, 191, 216, 230, 230, 240, 248, 249, 250, 251, 253, 264, 264, 265, 276, 299, 306, 315, 316, 320, 320, 334, 347, 350, 355, 360], "q = (1/2, 0, 1/2)": [27, 37, 52, 59, 66, 66, 69, 78, 79, 81, 112, 147, 148, 155, 158, 163, 167, 185, 192, 234, 236, 238, 246, 246, 248, 249, 251, 255, 260, 263, 293, 295, 305, 310, 319, 330, 334, 335, 339, 344, 358, 371], "q = (0, 1/2, 1/2)": [40, 42, 50, 60, 67, 78, 80, 90, 92, 105, 108, 113, 142, 150, 151, 167, 169, 217, 226, 232, 236, 236, 248, 250, 252, 252, 257, 261, 265, 268, 273, 284, 292, 308, 316, 322, 323, 340, 342, 355, 366, 367], "q = (1/2, 1/2, 0)": [51, 51, 55, 55, 75, 75, 90, 90, 99, 99, 123, 123, 150, 150, 156, 156, 168, 168, 230, 230, 242, 242, 247, 247, 251, 251, 256, 256, 263, 263, 291, 291, 309, 309, 320, 320, 334, 334, 345, 345, 354, 354]}, "dispersion_cm-1": {"(ζ, 0, 0)": {"ζ = 0": [0, 0, 0, 49, 50, 66, 73, 77, 78, 79, 86, 101, 116, 137, 160, 178, 185, 210, 213, 226, 232, 239, 242, 247, 248, 252, 256, 260, 267, 268, 269, 284, 286, 290, 312, 324, 342, 345, 346, 350, 367, 372], "ζ = 1/2*": [27, 53, 54, 60, 62, 68, 72, 73, 80, 88, 101, 137, 150, 152, 159, 165, 175, 188, 198, 231, 234, 236, 247, 249, 249, 250, 251, 254, 259, 268, 287, 296, 297, 311, 323, 329, 334, 334, 340, 352, 353, 365], "ζ = 1": [19, 47, 49, 58, 70, 72, 73, 75, 100, 105, 107, 118, 152, 158, 163, 170, 186, 191, 216, 230, 230, 240, 248, 249, 250, 251, 253, 264, 264, 265, 276, 299, 306, 315, 316, 320, 320, 334, 347, 350, 355, 360]}, "(0, ζ, 0)": {"ζ = 0": [0, 0, 0, 49, 64, 67, 72, 77, 78, 79, 86, 97, 116, 137, 176, 185, 190, 213, 226, 232, 232, 235, 239, 242, 247, 252, 260, 267, 268, 269, 270, 284, 286, 295, 312, 324, 330, 342, 345, 352, 367, 372], "ζ = 1/2*": [40, 49, 49, 61, 71, 79, 84, 93, 96, 102, 107, 107, 127, 152, 156, 168, 177, 218, 221, 231, 238, 239, 243, 250, 252, 252, 258, 260, 263, 271, 272, 289, 293, 310, 317, 321, 325, 331, 350, 350, 360, 367], "ζ = 1": [19, 47, 49, 58, 70, 72, 73, 75, 100, 105, 107, 118, 152, 158, 163, 170, 186, 191, 216, 230, 230, 240, 248, 249, 250, 251, 253, 264, 264, 265, 276, 299, 306, 315, 316, 320, 320, 334, 347, 350, 355, 360]}, "(0, 0, ζ)": {"ζ = 0": [0, 0, 0, 49, 50, 66, 72, 77, 79, 80, 86, 97, 135, 137, 160, 176, 203, 210, 213, 226, 235, 238, 239, 242, 247, 252, 256, 261, 267, 269, 270, 284, 286, 293, 312, 324, 330, 342, 350, 352, 369, 372], "ζ = 1/2*": [31, 38, 49, 51, 66, 69, 74, 75, 85, 86, 94, 108, 142, 147, 163, 171, 195, 205, 221, 221, 232, 239, 245, 246, 247, 254, 255, 261, 262, 265, 277, 290, 296, 301, 309, 327, 327, 338, 349, 349, 363, 369], "ζ = 1": [19, 47, 49, 58, 70, 72, 73, 75, 100, 105, 107, 118, 152, 158, 163, 170, 186, 191, 216, 230, 230, 240, 248, 249, 250, 251, 253, 264, 264, 265, 276, 299, 306, 315, 316, 320, 320, 334, 347, 350, 355, 360]}}, "density_of_states": {"bin_width_cm-1": 20, "percent_of_modes": [0, 2, 7, 8, 7, 4, 2, 5, 5, 2, 2, 8, 14, 6, 5, 5, 7, 7, 3]}, "mean_frequency_cm-1": 208, "mean_frequency_by_element_cm-1": {"Ag": 87, "Cr": 211, "Zr": 135, "S": 257}, "debye_temperature_of_the_mean_frequency_K": 400, "widest_gap_cm-1": 0, "zero_point_energy_meV_per_atom": 38.8, "vibrational_free_energy_meV_per_atom": {"50 K": 38, "100 K": 35, "200 K": 18, "298 K": -9, "600 K": -132, "1000 K": -353}, "vibrational_entropy_J_per_K_mol_atoms": {"50 K": 3.6, "100 K": 9.9, "200 K": 21.6, "298 K": 30.2, "600 K": 46.7, "1000 K": 59.3}, "isochoric_heat_capacity_J_per_K_mol_atoms": {"50 K": 6.0, "100 K": 12.9, "200 K": 20.2, "298 K": 22.6, "600 K": 24.3, "1000 K": 24.7}, "isochoric_specific_heat_at_298_K_J_per_g_K": 0.417, "mean_on_site_force_constant_N_per_m": {"Ag": 64, "Cr": 156, "Zr": 140, "S": 136}, "rms_displacement_along_one_axis_at_298_K_Å": {"Ag": 0.123, "Cr": 0.086, "Zr": 0.119, "S": 0.096}, "rms_displacement_along_one_axis_at_0_K_Å": {"Ag": 0.047, "Cr": 0.044, "Zr": 0.046, "S": 0.05}, "rms_displacement_by_axis_at_298_K_Å": {"Ag": {"a": 0.125, "b": 0.114, "c": 0.129}, "Cr": {"a": 0.082, "b": 0.087, "c": 0.088}, "Zr": {"a": 0.13, "b": 0.112, "c": 0.115}, "S": {"a": 0.092, "b": 0.099, "c": 0.096}}}, "structure": {"cell": {"a": 7.366, "b": 7.526, "c": 10.395}, "sites": [["Ag", "4e", 0, 0.25, 0.6388], ["Cr", "4c", 0.25, 0.25, 0.25], ["Zr", "4a", 0, 0, 0], ["S", "8h", 0, 0.0364, 0.2455], ["S", "8i", 0.2371, 0.25, 0.0138]], "relaxed_in": "r²SCAN", "starting_structure": "a calculated one from the Materials Project"}, "ground_state": {"method": "r²SCAN", "program": "dft", "energy_above_hull_meV_per_atom": 6, "magnetic_order": "antiferromagnetic"}, "notes_on_the_results": {"notes": ["For the interpolation, each force constant, apart from the dipoles' part, which is summed by Ewald's method, is shared among its pair's periodic images, with weights that fall as the seventh power of their distance, and the shares are then adjusted to meet Born and Huang's conditions of rotational invariance and zero stress. That leaves the modes at the superlattice's own wavevectors as they were calculated.", "The optical frequencies at Γ are without the shift of the longitudinal modes, which takes none above the highest.", "The zone's boundary is listed only where a wave doubles the cell. The softest mode there has 69% of its kinetic energy on Zr and 25% on S, and moves the atoms mostly along b. Zr moves furthest.", "The spectrum has no gap wider than 6 cm⁻¹.", "The forces are those of its calculated antiferromagnetic order at 0 K.", "The dispersion's lines are in the reciprocal axes of the conventional cell, and run from Γ up to the wave that doubles the primitive cell. A point with * is interpolated, which is least sure for the lowest branches, and can make a real mode imaginary, or an imaginary one real. At ζ = 0 the longitudinal modes have their shift for that direction.", "The remaining notes are on the crystal's structure and ground state.", "Learned potentials relaxed some other structures of this formula and put them higher, and DFT didn't calculate them, so one may still be lower.", "Without a U, the gap in r²SCAN of a compound with moments on an open d shell can be several times too narrow."]}, "run_times": {"this_property": ["r²SCAN single point, 65 runs (spin-polarised): from 32 s (28 atoms, 108 k-points) to 4.7 min (56 atoms, 54 k-points) on 16 vCPUs, summing to 2.8 h.", "PBEsol+U single point (28 atoms, 3×3×3 k-mesh, spin-polarised): 22 s on 4 vCPUs (AMD EPYC).", "PBEsol+U single point, 2 runs (28 atoms, spin-polarised): 15 s (72 k-points) and 25 s (96 k-points) on 16 vCPUs (AMD EPYC).", "PBEsol+U relaxation (28 atoms, 36 k-points, spin-polarised, 6 steps): 23 s on 16 vCPUs (AMD EPYC).", "PBEsol+U single point with band energies, 2 runs (28 atoms, 72 k-points, spin-polarised): 20 s (bands at 4 k-points) and 51 s (bands at 72 k-points) on 16 vCPUs (AMD EPYC).", "PBEsol+U DFPT permittivity and Born charges with their ground state (28 atoms, 72 k-points, 245-point k-mesh for the density and further k-points of its own for the field's response, spin-polarised): 9.4 min on 32 vCPUs (Intel Xeon).", "phonopy, phonon spectrum and thermal properties from given force constants (14 atoms): 5 s on 4 vCPUs (AMD EPYC).", "phonopy, phonon spectrum and thermal properties from given force constants (14 atoms): 28 s on 1 vCPU (Intel Xeon).", "phonopy, phonon density of states from given force constants (14 atoms): 10 s on 1 vCPU (Intel Xeon).", "phonopy, phonon dispersion from given force constants (14 atoms): 1 s on 1 vCPU (Intel Xeon).", "Together these used 51 vCPU-hours."]}}